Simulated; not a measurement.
{"formula": "Ba2YGaTe5", "space_group": "Cmc2_1", "property": "the gap's shift by zero-point motion and by warming, and its slope", "method": {"name": "the gap with temperature, starting from the crystal as relaxed in r²SCAN+rVV10", "program": "VASP 6.6.1; our DFT code; the learned potential PET-OMAD; the learned potential PET-MAD", "settings": {"functional": "r2SCAN"}, "run_in": "r²SCAN", "in_general": "Second-order perturbation theory (Allen, Heine and Cardona, non-adiabatic) shifts the ground state's band edges by PBEsol's or r²SCAN's harmonic phonons, corrected for long polar waves. Thermal expansion comes from a learned potential, which relaxes the crystal itself, and its effect from the ground state's method. Anharmonicity, spin–orbit coupling and excitons are omitted. PBE's zero-point shifts mostly lie within 25% of measured ones (Miglio and others, 2020), and slopes are usually too gentle. A run that names no functional takes r²SCAN where the tool allows that for the crystal, and otherwise PBEsol. In our tests on 15 crystals, r²SCAN's zero-point shifts were 40% over measured ones at the median. PBEsol's shifts are ABINIT's or Quantum ESPRESSO 7.5's, with our own pseudopotentials. r²SCAN's are VASP's, from displaced supercells. Our scripts join the sums and work out α, the expansion, supercells' force constants and, outside ABINIT, the longest waves."}, "values": {"zero-point_shift_of_the_gap_with_r²SCAN's_phonons_in_meV": null, "shift_of_the_gap_at_300_K_from_the_static_crystal's_with_r²SCAN's_phonons_in_meV": null, "change_of_the_gap_with_temperature_near_300_K_with_r²SCAN's_phonons_in_meV/K": null, "change_of_the_gap_with_temperature_near_300_K_at_a_fixed_lattice_with_r²SCAN's_phonons_in_meV/K": -0.44, "zero-point_shift_of_the_gap_at_a_fixed_lattice_with_r²SCAN's_phonons_in_meV": -63, "shift_of_the_gap_at_300_K_at_a_fixed_lattice_with_r²SCAN's_phonons_in_meV": -167, "band_gap_at_300_K_with_r²SCAN's_phonons_in_eV": null, "Fröhlich_coupling_α_of_the_more_strongly_coupled_carrier_with_r²SCAN's_phonons": 1.4}, "structure": {"cell": {"a": 4.467, "b": 20.16, "c": 14.149}, "sites": [["Ba", "4a", 0, 0.1215, 0], ["Ba", "4a", 0, 0.1268, 0.3612], ["Y", "4a", 0, 0.204, 0.6625], ["Ga", "4a", 0, 0.4405, 0.2609], ["Te", "4a", 0, 0.0439, 0.653], ["Te", "4a", 0, 0.2969, 0.0175], ["Te", "4a", 0, 0.3126, 0.3168], ["Te", "4a", 0, 0.3518, 0.6795], ["Te", "4a", 0, 0.4984, 0.9207]], "relaxed_in": "r²SCAN+rVV10", "starting_structure": "a measured one from the Crystallography Open Database"}, "notes_on_the_results": {"notes": ["The gap with temperature, by the non-adiabatic theory of Allen, Heine and Cardona in VASP, with r²SCAN's electrons and harmonic phonons in the ground state's own cell. Between the ground state's band edges this calculation has a gap of 0.70 eV.", "At a fixed lattice, zero-point motion moves the valence edge (at Γ) by +31 meV and the conduction edge (at Γ) by −32, and so the gap by −63. At 300 K these are +87, −80 and −167 meV.", "For comparison, the long-range field of polar phonons alone would bind a hole by 23 meV (α = 1.4, with ⟨√m⟩² = 0.62 electron masses), and an electron by 15 meV (α = 0.91, with ⟨√m⟩² = 0.24 electron masses). That is Fröhlich's αħω, with ε∞ = 7.6, ε₀ = 14.0 and a mean polar phonon of 16 meV. The Born charges and ε∞ are by perturbation theory in our DFT code, with r²SCAN.", "The phonons' mean energy is 13 meV. The atoms' root mean square displacements along one axis at 0 and 300 K are, in pm: Ga 4.8 and 12.2; Y 4.3 and 11.3; Te 4.2 and 11.7; Ba 4.3 and 12.3.", "The thermal expansion is by the quasi-harmonic approximation to first order, in the learned potential PET-OMAD, on a structure that the potential relaxed and DFT didn't. Put on the ground state's own cell, it changes the volume by +0.38% at 0 K and +2.14% at 300 K, by which temperature it has changed a by +0.32%, b by +1.32% and c by +0.49%. In r²SCAN+rVV10 that moves the gap by +1 and +61 meV, with a slope of +0.159 meV/K near 300 K. A second learned potential, PET-MAD, gives its own expansion, likewise of a structure that it relaxed, by which the gap in r²SCAN+rVV10 moves by −3 and −5 meV, with a slope of −0.008 meV/K. The two potentials differ too much for either to be trusted.", "At a fixed lattice, the gap changes by −0.440 meV/K near 300 K. With the expansion's +1 and +61 meV, its shifts at 0 and 300 K would be −62 and −106 meV, with a slope of −0.281 meV/K, but those totals count as no value.", "The phonons were calculated in one supercell, of 108 atoms and with one wave vector for its electrons, and interpolated to a mesh of 16×16×6, with a correction for longer polar waves. Halving that mesh moves the shifts at 0 and 300 K by 16 and 10 meV, and the slope by 0.02 meV/K. The sum's broadening, of 20 meV, makes the polar phonons' part of the slope a tenth or two too steep. The interpolation has the atoms' dipoles but not their quadrupoles, which overstates the piezoelectric coupling to sound, and can steepen the gap's fall by a few hundredths of a meV/K. Spin–orbit coupling is left out, which with Te can change an edge and its shift."]}, "run_times": {"this_calculation": ["Our DFT code, r²SCAN single point (18 atoms, 81 k-points): 24 s on 16 vCPUs (Intel Xeon).", "Our DFT code, r²SCAN DFPT permittivity and Born charges with their ground state (18 atoms, 81 k-points, further k-points of its own for the field's response): 3.2 min on 16 vCPUs (AMD EPYC).", "The learned potential PET-OMAD, relaxation, and quasi-harmonic phonons in supercells (18-atom unit cell): 2.3 min on 4 vCPUs (Intel Xeon).", "Our DFT code, r²SCAN+rVV10 single point, 7 runs (18 atoms, 81 k-points): 13 to 25 s each on 16 vCPUs, summing to 1.9 min.", "Our DFT code, r²SCAN+rVV10 single point with band energies, 7 runs (18 atoms, 40 k-points, bands at 21 k-points): 17 to 53 s each on 16 vCPUs, summing to 3.1 min.", "The learned potential PET-MAD, relaxation, and quasi-harmonic phonons in supercells (18-atom unit cell): 2.7 min on 4 vCPUs (Intel Xeon)."]}}